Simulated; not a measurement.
{"formula": "IrB", "space_group": "Cmcm", "property": "relaxed structure and formation energy", "method": {"name": "r²SCAN", "program": "our DFT code", "known_error": "On alloys and other crystals with few anions or none in our tests, it missed measured formation enthalpies by 0.05 eV per atom and volumes by 1.5% on average. Its competing phases and elements may have used one too. Put on one zero, their energies agreed within 0.13 meV per atom in nine of ten, but about one magnetic run in fifty ended in another state."}, "notes": ["A learned potential took the relaxation's first steps, and DFT finished it. No distortion of lower symmetry was looked for, except any that an order of spins or orbitals brings, so the crystal may be unstable against one.", "The values with spin–orbit coupling rest on a further run, with no atom moved. All the others leave it out. In our tests on six compounds, our DFT code and VASP differed by 0.01 eV per atom on average in the coupling's effect on the formation energy.", "The hull is built from a list of measured and predicted phases of these elements, in the same method. Most of those were relaxed by a learned potential and then loosely by DFT, which in a few left the potential's cell as it was.", "In our tests the cohesive energies of 22 transition metals missed by 0.4 eV per atom on average, and a compound carries its elements' errors in proportion.", "The states at the Fermi level are averaged over about 0.1 eV.", "The formation energy is relative to fcc Ir and α-rhombohedral B."], "caution": "Some of these results are doubtful; see the notes after them.", "structure": {"cell": {"a": 3.984, "b": 5.853, "c": 3.944}, "sites": [["Ir", "4c", 0, 0.2466, 0.25], ["B", "4c", 0, 0.6057, 0.25]], "relaxed_in": "r²SCAN", "before_relaxation": {"source": "a calculated one from the Open Quantum Materials Database", "space_group": "Cmcm", "cell": {"a": 4.02, "b": 5.861, "c": 3.939}, "sites": [["Ir", "4c", 0, 0.2431, 0.25], ["B", "4c", 0, 0.6036, 0.25]]}}, "values": {"formation_energy_eV_per_atom": -0.26, "energy_above_hull_meV_per_atom": 0, "cohesive_energy_eV_per_atom": 6.92, "band_gap_eV": 0.0, "states_at_fermi_level_per_eV_per_atom": 0.11, "unenhanced_sommerfeld_coefficient_mJ_per_K2_per_mol_of_atoms": 0.25, "density_g_per_cm3": 14.66, "volume_Å3_per_atom": 11.5, "magnetic_order": "none", "formation_energy_with_spin_orbit_eV_per_atom": -0.232, "band_gap_with_spin_orbit_eV": 0.0, "states_at_fermi_level_with_spin_orbit_per_eV_per_atom": 0.11, "dimensions_of_bonding": 3, "is_polar": false, "nearest_neighbours_Å": {"Ir–B": 2.1}, "neighbours": {"Ir": "5 B (1 at 2.10, 2 at 2.15 and 2 at 2.16 Å) and 4 Ir at 2.80 Å", "B": "5 Ir (1 at 2.10, 2 at 2.15 and 2 at 2.16 Å) and 2 B at 2.33 Å"}, "lowest_mixture_of_other_formulas": [{"formula": "Ir4B5", "space_group": "P2_1/m", "share_of_atoms": 0.562, "formation_energy_eV_per_atom": -0.238, "structure_is_from": "our own calculations"}, {"formula": "Ir4B3", "space_group": "Fmm2", "share_of_atoms": 0.438, "formation_energy_eV_per_atom": -0.26, "structure_is_from": "our own calculations"}], "energy_above_that_mixture_meV_per_atom": -12}, "notes_on_the_results": {"notes": ["Learned potentials relaxed some other structures of this formula and put them higher, and DFT didn't calculate them, so one may still be lower.", "No lower state came from starting with parallel spins.", "Its electrons could fill whole bands, but these overlap the next by at least 1.57 eV."]}, "run_times": {"relaxation_and_ground_state": ["The learned potential PET-MAD, first guess at the structure, which DFT may not use (4 atoms): 10 s on 4 vCPUs (Intel Xeon).", "Our DFT code, r²SCAN single point, 4 runs (4 atoms): from 4 s (192 k-points, spin-polarised) to 6 s (700 k-points, spin-polarised, light settings) on 4 vCPUs (AMD EPYC), summing to 19 s.", "Our DFT code, r²SCAN relaxation (4 atoms, 896 k-points, 6 steps): 6 s on 4 vCPUs (AMD EPYC).", "Our DFT code, r²SCAN relaxation (4 atoms, 4,608 k-points, 6 steps): 13 s on 16 vCPUs (AMD EPYC).", "Our DFT code, r²SCAN single point with band energies (4 atoms, 1,000 k-points, bands at 701 k-points): 9 s on 4 vCPUs (AMD EPYC).", "Our DFT code, r²SCAN single point with density of states (4 atoms, 3,072 k-points): 17 s on 4 vCPUs (AMD EPYC).", "Our DFT code, r²SCAN+SOC single point with density of states (4 atoms, 3,072 k-points): 9 s on 16 vCPUs (AMD EPYC).", "Together these used 9.9 vCPU-minutes."]}}